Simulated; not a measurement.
{"formula": "CaRh2In2", "space_group": "P4/mbm", "property": "plasma frequency and Fermi velocity", "method": {"name": "r²SCAN", "program": "The DFT code and BoltzTraP2 26.3.1", "known_error": "In our tests on 28 metals, its plasma frequencies missed the measured ones by 13% in the median and were mostly too high, most of all in the magnets Fe and FeSn, at 1.7 and 2.6 times the measured."}, "notes": ["BoltzTraP2 interpolated the bands from 120 irreducible k-points. The sums over the Fermi surface are at 300 K, without spin–orbit coupling. The plasma frequency is Drude's, unscreened. All electrons are taken to have one mean free path λ, which isn't calculated. Correlations that make electrons heavier are left out."], "caution": "The crystal's structure or ground state is in some doubt; see the notes after the results.", "values": {"plasma_frequency_eV": 4.39, "rms_fermi_velocity_1e5_m_per_s": 6.44, "resistivity_times_mean_free_path_1e-16_ohm_m2": 17.2, "lowest_plasma_frequency_eV": 3.88, "highest_plasma_frequency_eV": 4.62, "resistivity_times_mean_free_path_along_best_axis_1e-16_ohm_m2": 16.0, "resistivity_times_mean_free_path_along_worst_axis_1e-16_ohm_m2": 20.3}, "structure": {"cell": {"a": 7.866, "c": 3.077}, "sites": [["Ca", "2a", 0, 0, 0], ["Rh", "4h", 0.1656, 0.6656, 0.5], ["In", "4g", 0.3682, 0.8682, 0]], "relaxed_in": "r²SCAN", "starting_structure": "a calculated one from the Alexandria database"}, "ground_state": {"method": "r²SCAN", "program": "dft", "energy_above_hull_meV_per_atom": 63, "magnetic_order": "none"}, "notes_on_the_results": {"notes": ["The plasma frequency is 4.62 eV in the ab plane and 3.88 along c, with a root mean square of 4.39. On their own k-mesh, these sums have 0.34 states per eV and atom at the Fermi level.", "The resistivity times λ is 16.0 × 10⁻¹⁶ Ω m² in the ab plane and 20.3 along c, with a harmonic mean of 17.2.", "The remaining notes are on the crystal's structure and ground state.", "Another structure of this formula, one from Alexandria in space group P4/mbm too but with its atoms arranged differently, lies 51 meV per atom below the crystal."]}, "run_times": {"this_property": ["r²SCAN single point with band energies (10 atoms, 224 k-points, bands at 54 k-points): 29 s on 4 vCPUs (Intel Xeon).", "r²SCAN single point with band energies, 2 runs (10 atoms, 224 k-points): 12 s (bands at 120 k-points) and 32 s (bands at 320 k-points) on 16 vCPUs (Intel Xeon).", "BoltzTraP2, band interpolation and Boltzmann transport, 2 runs (10 atoms, 6 bands): 4 s (54 irreducible k-points) and 5 s (120 irreducible k-points) on 4 vCPUs (AMD EPYC).", "Together these used 14 vCPU-minutes."]}}